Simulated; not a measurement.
{"formula": "C4H6Cl4N2Te", "space_group": "P-1", "property": "effective masses", "method": {"name": "r²SCAN+rVV10 without spin–orbit coupling or phonons, as the bare bands' conductivity masses, averaged over each edge's carriers at 300 K", "program": "The DFT code and BoltzTraP2 26.3.1"}, "notes": ["A carrier's mass is the harmonic mean over directions.", "The distance to the next band is the least at one k-point, among the states within 0.1 eV of the edge.", "A density-of-states mass gives the effective density of states at 300 K, and can lie under the conductivity mass where a band isn't parabolic.", "Spin–orbit coupling on its heavy atoms can change the masses markedly.", "Coordinates of k are in the reciprocal axes of the conventional cell.", "The remaining notes are on the crystal's structure and ground state.", "In a crystal of molecules, the gap in r²SCAN+rVV10 was typically 35 to 45% narrower than by G₀W₀ in our tests.", "With spin–orbit coupling a gap in r²SCAN+rVV10 is usually too narrow, so it needn't be nearer the real one than the gap without."], "caution": "Some of these results are doubtful; see the notes after them.", "values": {"electron_mass_mₑ": 2.2, "electron_masses_by_direction_mₑ": {"at 21° from [01−1]": 1.5, "at 14° from [1−1−1]": 1.9, "at 8° from a": 8.5}, "electron_density_of_states_mass_mₑ": 2.5, "effective_density_of_conduction_states_at_300_K_per_cm3": 9.9e+19, "conduction_bottom_at": "Γ", "distance_to_the_next_conduction_band_eV": 0.11, "hole_mass_mₑ": 9.4, "hole_masses_by_direction_mₑ": {"at 4° from the normal to the bc plane": 6.1, "at 15° from c": 8.4, "at 15° from b": 28}, "hole_density_of_states_mass_mₑ": 7.4, "effective_density_of_valence_states_at_300_K_per_cm3": 5e+20, "valence_top_at": "zone-boundary point k = (0, 0.5, 0)", "distance_to_the_next_valence_band_eV": 0.01}, "structure": {"cell": {"a": 5.844, "b": 7.284, "c": 12.419, "alpha": 89.24, "beta": 89.24, "gamma": 84.47}, "sites": [["C", "2i", 0.0086, 0.1043, 0.1174], ["C", "2i", 0.0358, 0.7612, 0.4944], ["C", "2i", 0.148, 0.2366, 0.4273], ["C", "2i", 0.1915, 0.7716, 0.9061], ["H", "2i", 0.098, 0.1702, 0.3541], ["H", "2i", 0.1586, 0.6873, 0.977], ["H", "2i", 0.185, 0.3772, 0.4075], ["H", "2i", 0.2335, 0.6822, 0.8375], ["H", "2i", 0.3019, 0.1602, 0.4599], ["H", "2i", 0.3364, 0.851, 0.9216], ["N", "2i", 0.171, 0.0056, 0.1343], ["N", "2i", 0.1851, 0.7589, 0.4326], ["Te", "2i", 0.4246, 0.7546, 0.2488], ["Cl", "2i", 0.2191, 0.5006, 0.1745], ["Cl", "2i", 0.3372, 0.2612, 0.9053], ["Cl", "2i", 0.3415, 0.4703, 0.654], ["Cl", "2i", 0.3499, -0.0008, 0.6774]], "relaxed_in": "r²SCAN+rVV10", "starting_structure": "a measured one from the Crystallography Open Database"}, "ground_state": {"method": "r²SCAN+rVV10", "program": "dft", "energy_above_hull_meV_per_atom": 273, "magnetic_order": "none"}, "notes_on_the_results": {"notes": ["The remaining notes are on the crystal's structure and ground state.", "Its volume ends 5% smaller than in the measured structure from which it began. The calculation leaves out thermal and zero-point expansion."], "on_the_method": {"known_error": "We have no test on crystals of molecules or on bands as narrow as its holes', whose masses depend strongly on the functional, and whose real carriers often hop as small polarons."}}, "run_times": {"this_property": ["r²SCAN+rVV10 single point with band energies, 5 runs (34 atoms, 24 k-points): from 20 s (bands at 58 k-points) to 57 s (bands at 320 k-points) on 16 vCPUs (Intel Xeon), summing to 3.1 min.", "BoltzTraP2, band interpolation and Boltzmann transport (34 atoms, 8 bands, 534 irreducible k-points): 6 s on 4 vCPUs (AMD EPYC).", "Together these used 51 vCPU-minutes."]}}